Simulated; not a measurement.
{"formula": "Hf(O2)(SO4)", "space_group": "Pnma", "property": "relaxed structure and formation energy", "method": {"name": "r²SCAN", "program": "dft", "known_error": "On oxides and halides in our tests, it missed measured formation enthalpies by 0.07 eV per atom and volumes by 1% on average. Its competing phases and elements may have used any of our builds. Put on one zero, their energies agreed within 0.13 meV per atom in nine of ten, but about one magnetic run in fifty ended in another state."}, "notes": ["A learned potential took the relaxation's first steps, and DFT finished it. No distortion of lower symmetry was looked for, except any that an order of spins or orbitals brings, so the crystal may be unstable against one.", "The values with spin–orbit coupling rest on a further run, with no atom moved. All the others leave it out.", "The hull is built from a list of measured and predicted phases of these elements, in the same method. Most of those were relaxed by a learned potential and then loosely by DFT, which in a few left the potential's cell as it was.", "In our tests the cohesive energies of 22 transition metals missed by 0.4 eV per atom on average, and a compound carries its elements' errors in proportion.", "A label such as O1 counts that element's sites, in the structure's order.", "The formation energy is relative to hcp Hf, orthorhombic S₈ and O₂ molecules.", "Our list of phases has no other structure of this formula, so none was compared.", "The gap in r²SCAN is typically 20 to 30% too narrow, by our tests."], "structure": {"cell": {"a": 11.32, "b": 5.641, "c": 6.813}, "sites": [["Hf", "4c", 0.0703, 0.25, 0.1654], ["S", "4c", 0.3559, 0.25, 0.9545], ["O", "4c", 0.2523, 0.25, 0.0827], ["O", "4c", 0.4635, 0.25, 0.0749], ["O", "8d", 0.0539, 0.0006, 0.9348], ["O", "8d", 0.1472, 0.5373, 0.3304]], "relaxed_in": "r²SCAN", "before_relaxation": {"source": "a calculated one from the Materials Project", "space_group": "Pnma", "cell": {"a": 11.321, "b": 5.68, "c": 6.83}, "sites": [["Hf", "4c", 0.0707, 0.25, 0.1647], ["S", "4c", 0.3567, 0.25, 0.9521], ["O", "4c", 0.2538, 0.25, 0.0834], ["O", "4c", 0.466, 0.25, 0.0707], ["O", "8d", 0.0542, 0.0007, 0.9336], ["O", "8d", 0.1478, 0.5379, 0.3273]]}}, "values": {"formation_energy_eV_per_atom": -2.032, "energy_above_hull_meV_per_atom": 98, "cohesive_energy_eV_per_atom": 5.33, "band_gap_eV": 3.57, "gap_is_direct": true, "least_direct_gap_eV": 3.57, "density_g_per_cm3": 4.68, "volume_Å3_per_atom": 13.6, "magnetic_order": "none", "formation_energy_with_spin_orbit_eV_per_atom": -2.029, "band_gap_with_spin_orbit_eV": 3.56, "least_direct_gap_with_spin_orbit_eV": 3.56, "dimensions_of_bonding": 3, "is_polar": false, "nearest_neighbours_Å": {"S–O": 1.46, "O–O": 1.51, "Hf–O": 2.11}, "neighbours": {"Hf": "8 O at 2.11 to 2.16 Å", "S": "4 O (1 at 1.46 and 3 at 1.47 Å)", "O1": "1 S at 1.46 Å and 1 Hf at 2.14 Å (S–O–Hf 159°)", "O2": "1 S at 1.47 Å and 1 Hf at 2.14 Å (S–O–Hf 158°)", "O3": "1 O at 1.51 Å and 2 Hf at 2.11 and 2.12 Å", "O4": "1 S at 1.47 Å and 1 Hf at 2.16 Å (S–O–Hf 155°)"}, "shortest_distances_of_other_pairs_Å": {"Hf–Hf": 3.95}, "lowest_mixture_of_other_formulas": [{"formula": "Hf(SO4)2", "space_group": "Pnma", "share_of_atoms": 0.688, "formation_energy_eV_per_atom": -2.056, "structure_is_by_analogy": true}, {"formula": "HfO2", "space_group": "P2_1/c", "share_of_atoms": 0.188, "formation_energy_eV_per_atom": -3.802, "structure_is_from": "the Materials Project"}, {"formula": "O2", "space_group": "C2/m", "share_of_atoms": 0.125, "formation_energy_eV_per_atom": -0.028, "structure_is_from": "the Materials Project"}], "energy_above_that_mixture_meV_per_atom": 98}, "notes_on_the_results": {"notes": ["Through its 8 O, Hf shares edges with 2 Hf, and corners with 4 S. Through its 4 O, S shares corners with 4 Hf.", "The relaxed crystal is itself among the listed phases, one from the Materials Project, and the Materials Project or the COD lists a sample in its space group.", "No moments survive from a start with parallel spins.", "The band gap is direct, at the zone-boundary point k = (0, 0, 0.5). The valence bands are as high at the zone-boundary point k = (0.5, 0, 0.5), to within 0.01 eV. Here k is in the reciprocal axes of the conventional cell."]}, "run_times": {"relaxation_and_ground_state": ["The learned potential PET-MAD, first guess at the structure, which DFT may not use (32 atoms): 24 s on 4 vCPUs (AMD EPYC).", "r²SCAN single point, 2 runs (32 atoms): 12 s (18 k-points) and 61 s (24 k-points, spin-polarised) on 4 vCPUs (Intel Xeon).", "r²SCAN single point (32 atoms, 100 k-points): 13 s on 16 vCPUs (AMD EPYC).", "r²SCAN relaxation (32 atoms, 24 k-points, 6 steps): 11 s on 16 vCPUs (Intel Xeon).", "r²SCAN single point with band energies, 2 runs (32 atoms, 24 k-points): 10 s (bands at 19 k-points) and 15 s (bands at 60 k-points) on 16 vCPUs (AMD EPYC).", "r²SCAN+SOC single point with band energies, 2 runs (32 atoms, 18 k-points, bands at 15 k-points): 24 to 53 s each on 16 vCPUs.", "Together these used 40 vCPU-minutes."]}}